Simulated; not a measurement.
{"formula": "Rb3Np(PO4)2", "space_group": "P-3m1", "property": "orbital make-up of the electronic states", "method": {"name": "r²SCAN+U (U = 1 eV on Np), with Löwdin's projections of the states", "program": "dft", "known_error": "We haven't tested it with a U on an f shell, and without a U another choice of orbitals often changes a share by 10 to 60% of itself, and typically moves a centre by 0.1 eV, or by 0.3 for an early metal's d and 0.7 for a metal's p."}, "notes": ["The DFT code projects the states on free atoms' orbitals, made orthogonal by Löwdin's method, and our own script averages over energy, so counts and shares are approximate.", "A shell's centre is the mean energy of the middle 80% of its filled states, over all its element's atoms, and its marks are the means around their 10% and 90% points. Its count includes its share of the bonds, so a formally empty shell has one too.", "What a shell has below the lowest energy that is counted, as in the 2s bands of N, O and F, is left out, so its count can be short.", "Energies are from the valence-band top, and states are counted down to −12 eV, or −17 for Rb 4p. A shell may have gaps between its marks, so its centre is a mean and needn't be a level. Weight in a distant band can pull a mark far out, and the centre too.", "The U lowers the filled states of the shell that it acts on and raises the empty ones, so these figures depend on its size.", "In reality the 5f states of Np are much changed by spin–orbit coupling and by correlation, which are left out, so their figures are only a rough guide.", "The shares of the highest filled and the lowest empty state are means over any states that are degenerate with them. Those within 0.3 eV can differ, since a flatter band nearby can outweigh that state.", "The rest of the states lies in shells that aren't named, such as most elements' outer s, or in no orbital, as between the atoms. At the lowest empty state it is so large that the named shells are a poor description. Most metals' empty p shells aren't projected on, so their neighbours' counts and shares take in part of that weight.", "The d shell of Np is wide enough to take in part of the neighbours' states, so its weight in the filled states can be too high.", "These states are calculated without spin–orbit coupling, which would split Rb 4p.", "The remaining notes are on the crystal's structure and ground state.", "The ground state's moments on neptunium are the spins alone, without the orbital moments that spin–orbit coupling brings. The real moments on neptunium, and their order, may be quite different, or they may vanish.", "With spin–orbit coupling a gap in r²SCAN+U is usually too narrow, so it needn't be nearer the real one than the gap without.", "r²SCAN+U can choose the wrong magnetic order, or give one to a crystal that really has none."], "caution": "The crystal's structure or ground state is in some doubt; see the notes after the results.", "values": {"filled_shells": {"Rb 4p": {"electrons_per_atom": 6.0, "centre_eV": -11.64, "lower_mark_eV": -12.0, "upper_mark_eV": -11.3}, "Np 6d": {"electrons_per_atom": 1.2, "centre_eV": -6.18, "lower_mark_eV": -10.1, "upper_mark_eV": -3.5}, "Np 5f": {"electrons_per_atom": 4.2, "centre_eV": -0.23, "lower_mark_eV": -2.4, "upper_mark_eV": -0.1}, "P 3p": {"electrons_per_atom": 1.1, "centre_eV": -7.11, "lower_mark_eV": -8.2, "upper_mark_eV": -5.2}, "O 2p": {"electrons_per_atom": 5.0, "centre_eV": -4.85, "lower_mark_eV": -8.0, "upper_mark_eV": -2.8}}, "shares_within_0.3_eV_of_the_valence_band_top_percent": {"Np 5f": 93, "O 2p": 5, "the rest": 2}, "shares_within_0.3_eV_of_the_conduction_band_bottom_percent": {"Np 5f": 94, "O 2p": 2, "P 3p": 1, "the rest": 3}, "shares_of_the_highest_filled_state_percent": {"Np 5f": 90, "O 2p": 8, "the rest": 2}, "shares_of_the_lowest_empty_state_percent": {"Np 6d": 2, "the rest": 97}}, "structure": {"cell": {"a": 5.881, "c": 8.019}, "sites": [["Rb", "1a", 0, 0, 0], ["Rb", "2d", "1/3", "2/3", 0.2642], ["Np", "1b", 0, 0, 0.5], ["P", "2d", "1/3", "2/3", 0.7394], ["O", "2d", "1/3", "2/3", 0.9275], ["O", "6i", 0.1904, 0.8096, 0.67]], "relaxed_in": "r²SCAN+U (U = 1 eV on Np)", "starting_structure": "a calculated one from the Alexandria database"}, "ground_state": {"method": "r²SCAN+U", "program": "dft", "energy_above_hull_meV_per_atom": 3, "magnetic_order": "antiferromagnetic", "kind_of_order_is_decided_in_this_method": false}, "notes_on_the_results": {"notes": ["The highest energy at which Rb 4p holds most of the states is −11.37 eV, and the next band begins 1.20 eV above that.", "The remaining notes are on the crystal's structure and ground state.", "The magnetic order is undecided, since the lowest states are too close to rank with confidence.", "The gap depends on the order: in r²SCAN+U and on the same k-points, another state, with a net moment of 4.0 μB per formula unit, has a gap that is 0.07 eV narrower.", "The electrons with a U may settle in several states, and this is the lowest that a search found in this cell."]}, "run_times": {"this_property": ["r²SCAN+U single point with density of states (28 atoms, 45 k-points, 420-point k-mesh for the density of states, spin-polarised): 78 s on 16 vCPUs (AMD EPYC)."]}}